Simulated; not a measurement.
{"formula": "Ag4TeS", "space_group": "C2/c", "property": "plasma frequency and Fermi velocity", "method": {"name": "r²SCAN", "program": "The DFT code and BoltzTraP2 26.3.1", "known_error": "In our tests on 28 metals, its plasma frequencies missed the measured ones by 13% in the median and were mostly too high, most of all in the magnets Fe and FeSn, at 1.7 and 2.6 times the measured."}, "notes": ["The remaining notes are on the crystal's structure and ground state.", "r²SCAN puts Cu's and Ag's filled d levels too high, so such a compound's gap is typically 0.6 to 1.1 eV too narrow, and can close."], "caution": "Some of these results are doubtful; see the notes after them.", "values": {"plasma_frequency_eV": null, "rms_fermi_velocity_1e5_m_per_s": null, "resistivity_times_mean_free_path_1e-16_ohm_m2": null}, "structure": {"cell": {"a": 14.257, "b": 6.935, "c": 6.099, "beta": 115.69}, "sites": [["Ag", "8f", 0.0938, 0.0633, 0.9941], ["Ag", "8f", 0.1637, 0.4902, 0.6485], ["Te", "4e", 0, 0.2877, 0.25], ["S", "4c", 0.25, 0.25, 0]], "relaxed_in": "r²SCAN", "starting_structure": "a calculated one from the Alexandria database"}, "ground_state": {"method": "r²SCAN", "program": "dft", "energy_above_hull_meV_per_atom": 57, "magnetic_order": "none"}, "notes_on_the_results": {"notes": ["The sums over the Fermi surface are at 300 K, without spin–orbit coupling. The plasma frequency is Drude's, unscreened. All electrons are taken to have one mean free path λ, which isn't calculated. Correlations that make electrons heavier are left out. The figures below failed a check, so they are only a guide, and aren't given as values.", "The plasma frequency is 0.46 eV at 19° from a, 0.27 along b and 0.20 at 19° from the normal to the ab plane, with a root mean square of 0.33. The root-mean-square velocity is 3.80 × 10⁵ m/s. On their own k-mesh, these sums have 0.006 states per eV and atom at the Fermi level.", "The resistivity times λ is 966 × 10⁻¹⁶ Ω m² at 19° from a, 2800 along b and 5200 at 19° from the normal to the ab plane, with a harmonic mean of 1900. A product of over 999 isn't given as a value, since it is only rough, and the k-mesh's noise can make it far too low.", "With under 0.02 states per eV and atom at the Fermi level the sums are unsure, since the k-meshes may miss or misjudge such small pockets of carriers.", "These figures aren't settled: between the two densest k-meshes that were used, the lowest, the middle and the highest plasma frequency differ by 0.01, 0.02 and 0.03 eV, and their root mean square by 7%.", "A plasma frequency under 0.2 eV may be mostly the k-mesh's noise.", "These figures fail our check of the slopes at some points, where the interpolated ones are about 11% too shallow."]}, "run_times": {"this_property": ["r²SCAN single point with band energies, 31 runs (12 atoms, 200 k-points): from 17 s (bands at 88 k-points) to 48 s (bands at 859 k-points) on 16 vCPUs (AMD EPYC), summing to 18 min.", "BoltzTraP2, band interpolation and Boltzmann transport, 4 runs (12 atoms, 3 bands): from 2 s (88 irreducible k-points) to 10 s (1,586 irreducible k-points) on 4 vCPUs (Intel Xeon), summing to 17 s.", "BoltzTraP2, band interpolation and Boltzmann transport, 2 runs (12 atoms, 3 bands): 49 s (4,666 irreducible k-points) and 8.1 min (12,875 irreducible k-points) on 32 vCPUs (Intel Xeon).", "Together these used 9.5 vCPU-hours."]}}